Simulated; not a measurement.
{"formula": "WB", "space_group": "Cmcm", "property": "surface energy and work function", "of": {"face": "(0 0 1)", "termination": "WB, with WB at 1.55 Å beneath it as cut"}, "method": {"name": "r²SCAN on a slab", "program": "dft", "known_error": "In our r²SCAN tests, work functions were 0.2 eV too low on average and up to 0.7 (37 faces of 16 crystals), and five elements' mean surface energies within 21% of measurement; compounds' are untested."}, "notes": ["The surface stress is rough: in our test on one face of a metal, it went from 0.8 to 1.9 N/m with the mesh and the thickness.", "The cut breaks 37.4 W–W (2.84 to 3.10 Å), 29.9 W–B (2.32 Å) and 7.5 B–B (1.86 Å) bonds per nm², for the two new faces together.", "The slab is bare and stoichiometric. A learned potential (PET-OMat) chose its cut and starting positions, from which r²SCAN relaxed it. A reconstruction may have been missed, and no other thickness was tried.", "The values leave out spin–orbit coupling.", "The remaining notes are on the crystal's structure and ground state.", "A real form can lie above another if it is made at high pressure or temperature. DFT can also misrank two forms, as r²SCAN puts rutile above anatase, and hcp Co above bcc."], "values": {"surface_energy_J_per_m2": 3.61, "work_function_eV": 4.5, "tensile_surface_stress_averaged_over_directions_N_per_m": 3.9, "outer_atoms_move_out_from_slab_middle_A": {"W": -0.14, "B": -0.01}}, "structure": {"cell": {"a": 3.161, "b": 8.456, "c": 3.096}, "sites": [["W", "4c", 0, 0.1446, 0.25], ["B", "4c", 0, 0.4387, 0.25]], "relaxed_in": "r²SCAN", "starting_structure": "a calculated one from the Materials Project", "slab": {"atoms": 20, "thickness_A": 15.5, "surface_cell": {"a": 3.16, "b": 4.51, "gamma": 69.5}}}, "ground_state": {"method": "r²SCAN", "program": "dft", "energy_above_hull_meV_per_atom": 15, "magnetic_order": "none"}, "notes_on_the_results": {"notes": ["Another cut of this face gives 3.51 J/m².", "The remaining notes are on the crystal's structure and ground state.", "The crystal lies 15 meV per atom above another structure of this formula, a measured one (COD 9008954) in space group I4_1/amd."]}, "run_times": {"this_property": ["The learned potential PET-OMat, first guess at the structure, which DFT may not use (4 atoms): 7 s on 4 vCPUs (Intel Xeon).", "The learned potential PET-OMat, screening and relaxations of candidate slabs, 3 runs (at most 112 atoms): from 22 s (1 face) to 63 s (12 faces) on 16 vCPUs, summing to 1.9 min.", "r²SCAN relaxation in a fixed cell, 4 runs (cell with vacuum): from 13 s (16 atoms, 144 k-points, 5 steps) to 2.3 min (40 atoms, 48 k-points, 9 steps) on 16 vCPUs, summing to 3.3 min.", "r²SCAN single point, 5 runs: from 10 s (8 atoms, 2,268 k-points) to 1.9 min (40 atoms, 108 k-points, cell with vacuum) on 16 vCPUs, summing to 3.6 min.", "r²SCAN single point, 3 runs (4 atoms): from 14 s (6,804 k-points) to 71 s (5,184 k-points) on 4 vCPUs (AMD EPYC), summing to 1.9 min.", "Together these used 2.5 vCPU-hours.", "These runs were for 4 cuts of its faces together."]}}